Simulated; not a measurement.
{"formula": "Cr4RuPd", "space_group": "F-43m", "property": "electric field gradients and quadrupole couplings", "method": {"name": "r²SCAN", "program": "dft", "known_error": "In our tests on 74 crystals, 83 quadrupole couplings of various elements lay typically 10% from the measured ones, and within 25% four times in five, though small ones can be far off."}, "notes": ["The gradients are for atoms at rest. Vzz is the tensor's principal value of largest size. A coupling is the size of eQVzz/h, for the isotope's tabulated quadrupole moment Q (Stone, IAEA, INDC(NDS)-0833, 2021)."], "structure": {"cell": {"a": 6.654}, "sites": [["Cr", "16e", 0.6233, 0.6233, 0.6233], ["Ru", "4a", 0, 0, 0], ["Pd", "4c", 0.25, 0.25, 0.25]], "relaxed_in": "r²SCAN", "starting_structure": "a calculated one from the Alexandria database"}, "values": {"sites": {"Cr": {"Vzz_1e21_V_per_m2": -5.92, "asymmetry": 0.0, "Vzz_axis": "along ⟨111⟩", "isotope": "53Cr", "quadrupole_coupling_size_MHz": 21.5, "highest_NQR_line_MHz": 10.7}, "Ru": {"Vzz_1e21_V_per_m2": 0.0}, "Pd": {"Vzz_1e21_V_per_m2": 0.0}}}, "ground_state": {"method": "r²SCAN", "program": "dft", "energy_above_hull_meV_per_atom": 307, "magnetic_order": "none"}, "notes_on_the_results": {"notes": ["Among the atoms of Cr, Vzz lies along 4 different directions.", "By Löwdin's projections, Cr's d orbitals hold 5.22 electrons, and dxy + dx²−y² − (dxz + dyz)/2 − dz² is −0.33, with z along the axis of Vzz. These counts move charge from anions to cations, so they compare only between sites with like neighbours, and to about 0.03 electron. A positive imbalance makes Vzz more positive, but uneven p orbitals, which aren't counted, often outweigh it."]}, "run_times": {"this_property": ["r²SCAN single point with electric field gradients, 2 runs (6 atoms): 17 s (14×14×14 k-mesh) and 27 s (5,488 k-points) on 4 vCPUs (Intel Xeon).", "r²SCAN single point (6 atoms, 11×11×11 k-mesh): 21 s on 4 vCPUs (Intel Xeon).", "Together these used 4.3 vCPU-minutes."]}}